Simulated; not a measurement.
{"formula": "Mg2NbVO6", "space_group": "R3", "property": "band gap", "method": {"name": "HSE06, without phonons or spin–orbit coupling", "program": "dft", "known_error": "In our tests on seven magnetic oxides of Ti or V, HSE06's gap was 0.9 to 2.2 eV wider than the measured one."}, "notes": ["Whether the gap is direct is judged in the zone of the magnetic cell, which is twice as large as the crystal's primitive cell and folds its bands.", "Excitations within a partly filled d shell can absorb light far below this gap.", "The remaining notes are on the crystal's structure and ground state.", "r²SCAN+U can choose the wrong magnetic order, or give one to a crystal that really has none."], "values": {"band_gap_eV": 2.83, "gap_type": "indirect", "least_direct_gap_eV": 2.95, "sizes_of_the_largest_moments_within_atomic_spheres_μB": {"V": 1.52}}, "structure": {"cell": {"a": 5.138, "c": 13.877}, "sites": [["Mg", "3a", 0, 0, 0], ["Mg", "3a", 0, 0, 0.4945], ["Nb", "3a", 0, 0, 0.2069], ["V", "3a", 0, 0, 0.7071], ["O", "9b", 0.0396, 0.3485, 0.2728], ["O", "9b", 0.042, 0.6856, 0.7743]], "relaxed_in": "r²SCAN+U (U = 1 eV on V)", "starting_structure": "a calculated one from the Alexandria database"}, "ground_state": {"method": "r²SCAN+U", "program": "dft", "energy_above_hull_meV_per_atom": 39, "band_gap_eV": 1.44, "magnetic_order": "antiferromagnetic"}, "run_times": {"this_property": ["HSE06 single point with band energies (20 atoms, 32 k-points, bands at 5 k-points, spin-polarised): 1.7 min on 16 vCPUs (AMD EPYC)."]}}